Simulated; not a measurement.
{"formula": "SrIn2O4", "space_group": "Pnma", "property": "the gap and the moments in a hybrid functional", "method": {"name": "a hybrid functional, starting from the crystal as relaxed in r²SCAN", "program": "dft", "settings": {"hybrid": "r2SCAN0"}, "run_in": "r²SCAN0", "as_run": ["The DFT code calculated the crystal as relaxed in r²SCAN, with no atom moved, in r²SCAN0, which has 25% exact exchange at every range, with the rest of exchange and correlation from r²SCAN."], "in_general": "Bands and any moments are made self-consistent in the hybrid from the ground state's magnetic order, with atoms held and without spin–orbit coupling. The less a crystal screens, the more exact exchange it needs. In our tests against 125 nonmagnetic solids' measured gaps, HSE06 was mostly nearer where PBE0 gave under 5 eV, which averaged 0.5 too wide. PBE0 was nearer above. Beyond 6.5 eV both fell short. The DFT code gives the levels and the moments, and our own scripts find the band edges among them."}, "notes": ["The DFT code calculated the crystal as relaxed in r²SCAN, with no atom moved, in r²SCAN0, which has 25% exact exchange at every range, with the rest of exchange and correlation from r²SCAN."], "values": {"band_gap_by_r²SCAN0_in_eV": 4.58}, "structure": {"cell": {"a": 9.85, "b": 3.276, "c": 11.531}, "sites": [["Sr", "4c", 0.2442, 0.25, 0.1526], ["In", "4c", 0.0695, 0.25, 0.3887], ["In", "4c", 0.0812, 0.25, 0.8939], ["O", "4c", 0.0805, 0.25, 0.5745], ["O", "4c", 0.2933, 0.25, 0.8334], ["O", "4c", 0.3792, 0.25, 0.5211], ["O", "4c", 0.4773, 0.25, 0.2828]], "relaxed_in": "r²SCAN", "starting_structure": "a measured one from the Crystallography Open Database"}, "notes_on_the_results": {"notes": ["Band gap (r²SCAN0): 4.58 eV, indirect, from a point near k = (0, 0.19, 0.41) to Γ. The least direct gap is 4.64 eV, at Γ. r²SCAN's own gap is 2.59 eV, and its least direct gap is 2.65 eV. Here k is in the reciprocal axes of the conventional cell."]}, "run_times": {"this_calculation": ["r²SCAN0 single point with band energies (28 atoms, 24 k-points, bands at 7 k-points): 44 s on 16 vCPUs (AMD EPYC)."]}}